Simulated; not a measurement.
{"formula": "Sr3Ag2Zn4", "space_group": "C2/m", "property": "Bader charges", "method": {"name": "r²SCAN, with Bader's analysis of the density", "program": "our DFT code", "known_error": "In our tests on over 100 crystals, our DFT code's and VASP's mean charges of an element differed by 0.01 e in the median, and by about 0.3 e at most, in perchlorates, where our DFT code's match a calculation with all the electrons."}, "notes": ["Sites are numbered by element in the order of the structure's list, and are given only where an element's atoms differ by 0.05 e or more.", "A Bader charge is not an oxidation state: in a salt it's usually smaller, and in an alloy it also counts how the atoms share the space.", "Our own script averages the atoms' charges, and gives any maximum of the density on a bond between two like atoms of a non-metal or metalloid to those atoms.", "Electrons between the atoms, as in an electride, count as an atom's unless the density has a maximum there."], "values": {"mean_charges_e": {"Sr": 1.37, "Ag": -0.95, "Zn": -0.55}, "charges_of_unlike_sites_e": {"Zn1": -0.51, "Zn2": -0.59}, "mean_basin_volumes_Å3": {"Sr": 20.9, "Ag": 31.5, "Zn": 26.4}}, "structure": {"cell": {"a": 11.708, "b": 4.535, "c": 8.972, "beta": 103.68}, "sites": [["Sr", "2a", 0, 0, 0], ["Sr", "4i", 0.3309, 0, 0.3338], ["Ag", "4i", 0.3894, 0, 0.7246], ["Zn", "4i", 0.0506, 0, 0.3894], ["Zn", "4i", 0.2739, 0, 0.9475]], "relaxed_in": "r²SCAN", "starting_structure": "a calculated one from the Alexandria database"}, "ground_state": {"method": "r²SCAN", "program": "our DFT code", "energy_above_hull_meV_per_atom": 14, "magnetic_order": "none"}, "run_times": {"this_property": ["Our DFT code, r²SCAN single point with Bader charges (9 atoms, 450 k-points): 11 s on 16 vCPUs (AMD EPYC)."]}}